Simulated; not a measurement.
{"title": "Mo dissolved in IrSi", "series": ["Guests in IrSi, between the sites", "Guests in IrSi, on the Ir site", "Guests in IrSi, on the Si site", "Mo in silicides, between the sites", "Mo in silicides, on a metal's site", "Mo in silicides, on a non-metal's site"], "method": "Plane-wave PAW DFT in our DFT code, in a neutral periodic cell of the ideal crystal, of fixed size, at 0 K, with no zero-point energy or spin–orbit coupling. The learned potential PET-OMat-S 1.0 proposed starting structures, and gives none of the values. r²SCAN relaxed them with quicker settings: a 2×2×2 k-mesh, a smearing of 0.2 eV, coarser grids, larger cores for a host's late metals, and plane waves that fade out around 390 eV. r²SCAN's energies are single points at those structures, on a 6×6×5 mesh (interpolated from a coarser one) with that cutoff at 570 eV and a search for lower electronic and magnetic states, and are extrapolated from a smearing of 0.1 eV to none. PBEsol, RPBE and optB86b-vdW gave single points on the coarse mesh, with spin only where r²SCAN has moments and with those structures stretched to each one's own lattice, and take r²SCAN's correction for the mesh.", "definitions": "A solution energy is that of putting one guest atom in the crystal, and is positive where that costs energy. The guest comes from body-centred cubic Mo. A removed host atom goes to a reservoir at either of two limits. Each is where the host meets that pure element (face-centred cubic Ir; diamond-cubic Si) or, if that comes first, where the other element's vacancies cost nothing. Each method has its own limits, which are named as in r²SCAN. These are outer bounds, which ignore antisites, the host's other compounds and any that the guest would form. A relaxation volume is by how much the defect would swell the crystal at a fixed shape (which the bulk modulus also assumes), from the cell's pressure. The strain energy is roughly what that swelling would take off the solution energy, and hasn't been taken off. A route's highest saddle includes the making of any vacancy, and so is its activation energy in equilibrium, along its easiest direction. Routes and sites that aren't listed aren't compared, and may be lower.", "known_errors": "These solution energies haven't been checked against measurements. Interstitials' barriers in compounds haven't been checked against measurements. In compounds, activation energies were on average 51% off the measured ones, and 9 of 10 were too high. That misses our mark for the values. In tests, a final mesh 1.6 times as dense moved 9 solution energies by 0.03 eV on average (0.9% of their size, and 0.06 eV at most). Cells of twice the size moved 15 solution energies by 0.05 eV on average (1.4% of their size, and 0.19 eV at most). VASP in our DFT code's place moved 9 solution energies by 0.01 eV on average (0.3% of their size, and 0.03 eV at most).", "doubts": ["Some of these results are doubtful; see the notes after them."], "host": {"name": "IrSi", "structure": "MnP type", "space_group": "Pnma (62)", "r²SCAN lattice constants, Å": [5.54, 3.259, 6.265], "r²SCAN bulk modulus, GPa": 242, "supercell": "96 sites, at least 11.61 Å from their images", "formation energy, eV per atom": {"r²SCAN": -0.73, "PBEsol": -0.73, "RPBE": -0.66, "optB86b-vdW": -0.65}, "r²SCAN mean Bader charges, e": {"Ir": -1.32, "Si": 1.32}, "r²SCAN chemical potentials, in eV from the pure elements'": {"Ir-rich": {"Ir": 0.0, "Si": -1.46}, "Si-rich": {"Ir": -1.46, "Si": 0.0}}}, "sites": {"on the Ir site": {"solution energy, eV": {"against pure Ir": {"r²SCAN": 1.44, "PBEsol": 1.37, "RPBE": 1.32, "optB86b-vdW": 1.31}, "Ir-rich": {"r²SCAN": 1.44, "PBEsol": 1.37, "RPBE": 1.32, "optB86b-vdW": 1.31}, "Si-rich": {"r²SCAN": -0.02, "PBEsol": -0.08, "RPBE": -0.01, "optB86b-vdW": 0.01}}, "agreement": "r²SCAN, PBEsol, RPBE and optB86b-vdW put its value against pure Ir from 1.31 to 1.44 eV, a spread of 9% of r²SCAN's value.", "in r²SCAN": {"guest's nearest atoms' distances, Å": {"Si": [2.5, 2.5, 2.55, 2.57, 2.61, 2.61], "Ir": [2.75, 2.85, 2.9, 2.91, 3.17, 3.17]}, "guest's Bader charge, e": 0.62, "guest's Bader volume, Å³": 14.0, "guest's moment, μB": 0.66, "relaxation volume, Å³": 2.5, "those distances in the perfect crystal, Å": {"Si": [2.4, 2.4, 2.44, 2.46, 2.56, 2.56], "Ir": [2.83, 2.83, 3.04, 3.04]}, "guest's distance from the site, Å": 0.12, "largest move of a host atom, Å": 0.18, "strain energy of the fixed cell, eV": 0.0, "atoms around the guest (x y z from it, Å)": "Si -1.05 -1.60 1.61; Si -1.05 1.60 1.61; Si 0.91 0.00 2.38; Si -1.92 0.00 -1.70; Si 1.80 -1.71 -0.79; Si 1.80 1.71 -0.79; Ir 2.68 0.00 0.62; Ir -2.78 0.00 0.62; Ir -0.05 -1.58 -2.44; Ir -0.05 1.58 -2.44; Ir -0.01 -3.17 0.11; Ir -0.01 3.17 0.11"}}, "on the Si site": {"solution energy, eV": {"against pure Si": {"r²SCAN": 2.52, "PBEsol": 2.77, "RPBE": 2.31, "optB86b-vdW": 2.34}, "Ir-rich": {"r²SCAN": 1.05, "PBEsol": 1.31, "RPBE": 0.99, "optB86b-vdW": 1.05}, "Si-rich": {"r²SCAN": 2.52, "PBEsol": 2.77, "RPBE": 2.31, "optB86b-vdW": 2.34}}, "agreement": "r²SCAN, PBEsol, RPBE and optB86b-vdW put its value against pure Si from 2.31 to 2.77 eV, a spread of 18% of r²SCAN's value.", "in r²SCAN": {"guest's nearest atoms' distances, Å": {"Ir": [2.43, 2.43, 2.49, 2.6, 2.65, 2.65], "Si": [2.82, 2.82]}, "guest's Bader charge, e": 1.21, "guest's Bader volume, Å³": 12.4, "guest's moment, μB": 0.0, "relaxation volume, Å³": 6.5, "those distances in the perfect crystal, Å": {"Ir": [2.4, 2.4, 2.44, 2.46, 2.56, 2.56], "Si": [2.71, 2.71]}, "guest's distance from the site, Å": 0.25, "largest move of a host atom, Å": 0.26, "strain energy of the fixed cell, eV": 0.02, "atoms around the guest (x y z from it, Å)": "Ir -0.94 1.89 1.21; Ir -0.94 -1.89 1.21; Ir -0.92 0.00 -2.32; Ir 1.82 -0.01 -1.86; Ir 1.81 -1.84 0.61; Ir 1.81 1.84 0.62; Si -1.95 1.73 -1.07; Si -1.96 -1.73 -1.07; Si -2.66 0.00 2.03; Si 0.08 -3.37 -0.33; Si 0.08 3.37 -0.33; Si 2.77 0.00 1.96; Si 0.84 -1.68 2.89; Si 0.84 1.68 2.90"}}, "added, as an interstitial": {"solution energy, eV": {"r²SCAN": 3.18, "PBEsol": 3.23, "RPBE": 2.82, "optB86b-vdW": 2.86}, "agreement": "r²SCAN, PBEsol, RPBE and optB86b-vdW put it from 2.82 to 3.23 eV, a spread of 13% of r²SCAN's value.", "in r²SCAN": {"form": "The guest lies off the sites, 1.86 Å from the nearest.", "guest's nearest atoms' distances, Å": {"Si": [2.32, 2.37, 2.37, 2.43], "Ir": [2.48, 2.48, 2.71, 2.75, 2.75, 2.81]}, "guest's Bader charge, e": 0.36, "guest's Bader volume, Å³": 12.7, "guest's moment, μB": 0.0, "relaxation volume, Å³": 23.1, "atoms around the guest (x y z from it, Å)": "Si 2.31 0.00 -0.15; Si -0.23 1.90 -1.39; Si -0.23 -1.90 -1.39; Si -1.28 0.00 2.06; Ir 0.84 2.06 1.09; Ir 0.84 -2.06 1.09; Ir 0.76 0.00 -2.60; Ir -1.96 1.84 0.56; Ir -1.96 -1.84 0.57; Ir -1.97 0.00 -2.00", "strain energy of the fixed cell, eV": 0.3}}}, "compared": {"Ir-rich": {"lowest of these sites": {"r²SCAN": "Si site", "PBEsol": "Si site", "RPBE": "Si site", "optB86b-vdW": "Si site"}, "each route's highest saddle over the guest on its lowest site, eV": {"as an interstitial": {"r²SCAN": 3.62, "PBEsol": 3.39, "RPBE": 3.29, "optB86b-vdW": 3.34}, "by Ir vacancies": {"r²SCAN": 4.91, "PBEsol": 4.69, "RPBE": 4.44, "optB86b-vdW": 4.5}}, "lowest of these routes": {"r²SCAN": "as an interstitial", "PBEsol": "as an interstitial", "RPBE": "as an interstitial", "optB86b-vdW": "as an interstitial"}}, "Si-rich": {"lowest of these sites": {"r²SCAN": "Ir site", "PBEsol": "Ir site", "RPBE": "Ir site", "optB86b-vdW": "Ir site"}, "each route's highest saddle over the guest on its lowest site, eV": {"as an interstitial": {"r²SCAN": 4.7, "PBEsol": 4.79, "RPBE": 4.28, "optB86b-vdW": 4.37}, "by Ir vacancies": {"r²SCAN": 3.06, "PBEsol": 3.17, "RPBE": 2.78, "optB86b-vdW": 2.95}}, "lowest of these routes": {"r²SCAN": "by Ir vacancies", "PBEsol": "by Ir vacancies", "RPBE": "by Ir vacancies", "optB86b-vdW": "by Ir vacancies"}}}, "notes_on_the_results": {"doubts": ["The route by Ir vacancies has doubts, which its own record lists."]}, "run_times": ["r²SCAN relaxation of the perfect supercell, in our DFT code (96 atoms): 40 s on 16 vCPUs (AMD EPYC).", "r²SCAN single points at the full cutoff, on the fine mesh with a search for lower electronic states, and on the coarse mesh, in our DFT code, 10 runs (96 to 97 atoms): 25 to 42 s each on one H100.", "single points in PBEsol, RPBE, optB86b-vdW, in our DFT code, 4 runs (96 to 97 atoms): 12 to 86 s each on one H100.", "relaxations of a reference crystal or molecule in each functional, in our DFT code, 8 runs (1 to 8 atoms): 8 to 105 s each on 8 vCPUs (AMD EPYC, Intel Xeon).", "a search for single sites' forms with the learned potential PET-OMat-S 1.0, which only proposes structures, 2 runs (96 atoms): 91 to 101 s each on 4 vCPUs (AMD EPYC).", "r²SCAN relaxations of one site, in our DFT code, 2 runs (96 atoms): 114 to 220 s each on 8 vCPUs (AMD EPYC 9755).", "a search for forms and paths with the learned potential PET-OMat-S 1.0, which only proposes structures, 2 runs (97 atoms): 1,133 to 1,434 s each on 8 vCPUs (AMD EPYC, Intel Xeon).", "a stretch of the search for the lowest path, which is many r²SCAN relaxations and elastic bands, in our DFT code (97 atoms): 1,034 s on one H100."]}